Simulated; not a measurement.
{"formula": "Sr2GaSbO6", "space_group": "I4/m", "property": "electric field gradients and quadrupole couplings", "method": {"name": "r²SCAN", "program": "dft", "known_error": "In our tests on 74 crystals, 83 quadrupole couplings of various elements lay typically 10% from the measured ones, and within 25% four times in five, though small ones can be far off."}, "notes": ["The gradients are for atoms at rest. Vzz is the tensor's principal value of largest size. A coupling is the size of eQVzz/h, for the isotope's tabulated quadrupole moment Q (Stone, IAEA, INDC(NDS)-0833, 2021). A site's number counts its element's sites in the structure's order.", "Spin–orbit coupling is left out, which can move the gradients at and beside Sb. In our tests it moved some heavy elements' by next to nothing, and Bi's in Bi₂Se₃ by over half.", "The remaining notes are on the crystal's structure and ground state.", "The gap in r²SCAN is typically 20 to 30% too narrow, by our tests."], "values": {"sites": {"Sr": {"Vzz_1e21_V_per_m2": -3.17, "asymmetry": 0.0, "isotope": "87Sr", "quadrupole_coupling_size_MHz": 23.4, "highest_NQR_line_MHz": 3.9}, "Ga": {"Vzz_1e21_V_per_m2": 1.45, "asymmetry": 0.0, "isotope": "69Ga", "quadrupole_coupling_size_MHz": 5.99, "highest_NQR_line_MHz": 3.0}, "Sb": {"Vzz_1e21_V_per_m2": 0.32, "asymmetry": 0.0, "Vzz_axis": "along c (towards a neighbouring O)", "isotope": "121Sb", "quadrupole_coupling_size_MHz": 4.23, "highest_NQR_line_MHz": 1.27}, "O1": {"Vzz_1e21_V_per_m2": 10.6, "asymmetry": 0.0, "isotope": "17O", "quadrupole_coupling_size_MHz": 6.59, "highest_NQR_line_MHz": 1.98}, "O2": {"Vzz_1e21_V_per_m2": 10.8, "asymmetry": 0.01, "isotope": "17O", "quadrupole_coupling_size_MHz": 6.66, "highest_NQR_line_MHz": 2.0}}}, "structure": {"cell": {"a": 5.535, "c": 7.961}, "sites": [["Sr", "4d", 0, 0.5, 0.25], ["Ga", "2a", 0, 0, 0], ["Sb", "2b", 0, 0, 0.5], ["O", "4e", 0, 0, 0.2513], ["O", "8h", 0.2152, 0.2846, 0]], "relaxed_in": "r²SCAN", "starting_structure": "a calculated one from the Materials Project"}, "ground_state": {"method": "r²SCAN", "program": "dft", "energy_above_hull_meV_per_atom": 0, "magnetic_order": "none"}, "notes_on_the_results": {"notes": ["By Löwdin's projections, Sb's p orbital along the axis of Vzz holds 0.59 electrons, and the two across it 0.59 each on average. These counts move charge from anions to cations, so they compare only between sites with like neighbours, and to about 0.03 electron. So small an imbalance says little about the gradient."]}, "run_times": {"this_property": ["r²SCAN single point with electric field gradients (10 atoms, 300 k-points): 7 s on 4 vCPUs (AMD EPYC).", "r²SCAN single point (10 atoms, 300 k-points): 7 s on 4 vCPUs (AMD EPYC).", "Together these used 56 vCPU-seconds."]}}